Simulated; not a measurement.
{"formula": "Sc4Pt", "space_group": "I4/m", "property": "magnetic ground state among collinear orders", "method": {"name": "r²SCAN", "program": "dft", "known_error": "On metals with no moment on V to Ni or in an f shell in our tests, it told rightly whether a magnet has a net moment or is an antiferromagnet in 4 of 7, gave moments to 7 of 18 that have no magnetic order, and made weak magnets' moments several times too large. Its competing phases and elements may have used any of our builds. Put on one zero, their energies agreed within 0.13 meV per atom in nine of ten, but about one magnetic run in fifty ended in another state."}, "notes": ["The moments are spins alone, and a site's is that within a sphere whose radius is about 0.4 of its atom's shortest bond.", "The values with spin–orbit coupling rest on a further run, with no atom moved and the spins started along c. All the others leave it out."], "caution": "Some of these results are doubtful; see the notes after them.", "values": {"magnetic_order": "antiferromagnetic", "kind_of_order_is_decided_in_this_method": true, "net_moment_μB_per_formula_unit": 0.0, "site_moments_μB": {"Sc": [0.2, -0.2]}, "with_spin_orbit": {"sizes_of_spin_moments_μB": {"Sc": 0.2}}, "without_it_on_the_same_k_points": {"sizes_of_spin_moments_μB": {"Sc": 0.2}}, "list_of_orders": [{"order": "spins opposed in all of the Sc–Sc pairs at 3.15 Å and none at 3.18 Å", "energy_meV_per_magnetic_atom": -14.1}, {"order": "the ground state's order (spins opposed in all of the Sc–Sc pairs at 3.15 Å and all at 3.18 Å)", "energy_meV_per_magnetic_atom": -12.6}, {"order": "no moments", "energy_meV_per_magnetic_atom": 0}]}, "structure": {"cell": {"a": 8.059, "c": 3.377}, "sites": [["Sc", "8h", 0.2332, 0.4208, 0], ["Pt", "2a", 0, 0, 0]], "relaxed_in": "r²SCAN", "starting_structure": "a calculated one from the Alexandria database"}, "ground_state": {"method": "r²SCAN", "program": "dft", "energy_above_hull_meV_per_atom": 77}, "notes_on_the_results": {"notes": ["By their coarse meshes of k-points, the list's energies can be several meV off.", "Spins are opposed in all of the Sc–Sc pairs at 3.17 Å and in all at 3.24 Å. DFT often gives a metal weak moments that the real one lacks, so this one's may not be real.", "This is the lowest state found from eight collinear starts. The list's distances and energies, per Sc, are from rougher runs with fewer k-points, on the structure relaxed from parallel spins. With the two compared states relaxed and with the full k-points, this state lies 16.4 meV per Sc below the state without moments. The order that is lowest in the list ends 1.8 meV per Sc above this one."]}}